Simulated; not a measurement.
{"material": "amorphous Zr₀.₈Si₀.₂O₂ on InP", "family": "amorphous insulators on silicon, germanium and other cubic channels", "design": {"channel": "InP", "host": "Zr", "guest": "Si", "share": 0.2, "nitrogen": 0}, "what": "one periodic stack of amorphous Zr₀.₈Si₀.₂O₂ and InP(001), with two interfaces", "formula": "In48Zr36O102P40Si9", "method": "A stack is periodic, with two abrupt interfaces on InP(001), and has no native oxide, interlayer, hydrogen or fixed charge. Both of the channel's faces end in In. The insulator has just enough extra anions to take the electrons of the faces' cut bonds. The insulator was melted and quenched between the faces by the learned potential PET-MAD, with every mass set to 25 u, under restraints that keep the channel whole, its back bonds free of anions, the anions apart and the film unpolarised. Then r²SCAN relaxed it for up to about eight steps at one k-point, with the channel's inner planes held, and lined up the two sides by the potentials at their atoms. The insulator's edges are medians over 6 cells of the glass alone, which PET-MAD quenched and r²SCAN relaxed. They are from PBE0 with 1/ε∞ of exact exchange, in one snapshot of PET-MAD's zero-point and 300 K vibrations. The channel's edges are HSE06's at r²SCAN's lattice, with the valence edge raised as spin–orbit coupling raises r²SCAN's. The code is our DFT code, but for the channel's lattice and spin–orbit shift and the glass's ε∞, which are VASP's.", "check_against_measurements": {"summary": "This method failed its check, against internal photoemission from one group on 12 channels and photoemission from seven groups on silicon. Between channels, a change in the insulator's conduction edge over the channel's valence edge was 0.68 eV off (root mean square), where 0.5 was allowed and predicting no change gives 0.70. A change of insulator was 0.69 eV off for electrons, against 0.64, and 0.87 for holes, against 0.92. Without silica, both were about twice as far off as predicting no change. Against internal photoemission, the conduction edges of insulators other than silica lay 0.5 eV too low on silicon, on average, and 0.5 eV too high on germanium. Barriers for holes were 0.7 eV too high on average, and Al₂O₃'s and HfO₂'s on silicon 0.9 to 2.3 eV too high. Nine of the alloy channels weren't compared, SiGe among them. The channel's gap, which the barrier for electrons subtracts, is unchecked, as are the density, the permittivity and the bonds.", "properties": {}}, "caveats": ["The potential feels no long-range field, and it sets where the ions near the interface end up, and so the interface's dipole. Melting eight pairs again in r²SCAN moved their mean barriers by up to 0.7 eV, and the standard errors leave that out.", "A stack has a gap if r²SCAN gives it over 0.3 eV at its one k-point. The others are averaged in, and the mean is unsound if they are the majority.", "By our own rule, a cell is partly crystallised if its cations' strongest Bragg peak is over half a perfect crystal's. Glassy ones have 0.15 to 0.4 of it, and some lie between.", "The hybrid's gaps of these glasses can miss those of real films by about 2 eV either way. Silica's is 9.9 eV against a measured 8.9 (Afanas'ev and Stesmans, 2000)."], "this_stack": {"electron_barrier_ev": 2.584, "hole_barrier_ev": 2.187, "r2scan_gap_at_one_k_point_ev": 1.719}, "mean_of_all_stacks": {"electron_barrier_ev": 2.471, "hole_barrier_ev": 2.301, "percent_with_a_gap": 100.0}, "partly_crystallised": false, "strongest_bragg_peak_of_the_cations": 0.232, "mean_atom_of_the_channel_faces": {"bonds_to_insulator_anions": 2.25, "bonds_to_insulator_cations": 0.125, "bonds_along_the_face": 0.0, "share_with_under_four_bonds": 0.0}, "largest_force_left_ev_angstrom": 0.079, "quench_ps": 13.8, "structure_from_learned_potential": {"lattice_angstrom": [[11.81, 0.0, 0.0], [0.0, 11.81, 0.0], [0.0, 0.0, 31.384]], "sites_fractional": [["In", 0.9941, 0.9714, 0.4703], ["In", 0.2174, 0.1979, 0.4585], ["In", 0.003, 0.4994, 0.45], ["In", 0.23, 0.6978, 0.4749], ["In", 0.4768, 0.9788, 0.4917], ["In", 0.8028, 0.2854, 0.4819], ["In", 0.519, 0.515, 0.4636], ["In", 0.7449, 0.7589, 0.4726], ["P", 0.1315, 0.3607, 0.4167], ["P", 0.3856, 0.1084, 0.4258], ["P", 0.1327, 0.8551, 0.4253], ["P", 0.3733, 0.6186, 0.4199], ["P", 0.6464, 0.3711, 0.4277], ["P", 0.8736, 0.1225, 0.4297], ["P", 0.61, 0.8798, 0.4282], ["P", 0.8634, 0.6332, 0.4194], ["In", 0.9894, 0.2378, 0.3757], ["In", 0.2507, 0.9933, 0.3776], ["In", 0.0, 0.7513, 0.3752], ["In", 0.2523, 0.4971, 0.3733], ["In", 0.5033, 0.2491, 0.38], ["In", 0.7423, 0.0001, 0.3806], ["In", 0.501, 0.7538, 0.3771], ["In", 0.7475, 0.4977, 0.3749], ["P", 0.125, 0.125, 0.3293], ["P", 0.375, 0.375, 0.3293], ["P", 0.125, 0.625, 0.3293], ["P", 0.375, 0.875, 0.3293], ["P", 0.625, 0.125, 0.3293], ["P", 0.875, 0.375, 0.3293], ["P", 0.625, 0.625, 0.3293], ["P", 0.875, 0.875, 0.3293], ["In", 0.0, 0.0, 0.2822], ["In", 0.25, 0.25, 0.2822], ["In", 0.0, 0.5, 0.2822], ["In", 0.25, 0.75, 0.2822], ["In", 0.5, 0.0, 0.2822], ["In", 0.75, 0.25, 0.2822], ["In", 0.5, 0.5, 0.2822], ["In", 0.75, 0.75, 0.2822], ["P", 0.125, 0.375, 0.2352], ["P", 0.375, 0.125, 0.2352], ["P", 0.125, 0.875, 0.2352], ["P", 0.375, 0.625, 0.2352], ["P", 0.625, 0.375, 0.2352], ["P", 0.875, 0.125, 0.2352], ["P", 0.625, 0.875, 0.2352], ["P", 0.875, 0.625, 0.2352], ["In", 0.0, 0.25, 0.1882], ["In", 0.25, 0.0, 0.1882], ["In", 0.0, 0.75, 0.1882], ["In", 0.25, 0.5, 0.1882], ["In", 0.5, 0.25, 0.1882], ["In", 0.75, 0.0, 0.1882], ["In", 0.5, 0.75, 0.1882], ["In", 0.75, 0.5, 0.1882], ["P", 0.125, 0.125, 0.1411], ["P", 0.375, 0.375, 0.1411], ["P", 0.125, 0.625, 0.1411], ["P", 0.375, 0.875, 0.1411], ["P", 0.625, 0.125, 0.1411], ["P", 0.875, 0.375, 0.1411], ["P", 0.625, 0.625, 0.1411], ["P", 0.875, 0.875, 0.1411], ["In", 0.0047, 0.994, 0.0955], ["In", 0.2523, 0.2495, 0.0914], ["In", 0.0039, 0.4996, 0.0928], ["In", 0.2518, 0.7505, 0.0931], ["In", 0.492, 0.0077, 0.0932], ["In", 0.7574, 0.2416, 0.0961], ["In", 0.4969, 0.5043, 0.0953], ["In", 0.7489, 0.7523, 0.0932], ["P", 0.1257, 0.373, 0.0425], ["P", 0.3687, 0.1241, 0.0393], ["P", 0.1287, 0.8791, 0.0469], ["P", 0.3819, 0.6302, 0.0439], ["P", 0.6264, 0.3719, 0.0564], ["P", 0.8827, 0.1165, 0.0488], ["P", 0.6225, 0.8839, 0.047], ["P", 0.8851, 0.6372, 0.0455], ["In", 0.0021, 0.2352, 0.9973], ["In", 0.2192, 0.0041, 0.9888], ["In", 0.0171, 0.7549, 0.9957], ["In", 0.2429, 0.5156, 0.0001], ["In", 0.5153, 0.2502, 0.0049], ["In", 0.7425, 0.0158, 0.0015], ["In", 0.4801, 0.7858, 0.9998], ["In", 0.7682, 0.4847, 0.0142], ["O", 0.7003, 0.3414, 0.923], ["Zr", 0.9693, 0.7011, 0.7109], ["O", 0.0686, 0.8952, 0.527], ["Zr", 0.0856, 0.9173, 0.6533], ["O", 0.8597, 0.6363, 0.5279], ["O", 0.0128, 0.6913, 0.892], ["O", 0.222, 0.9789, 0.9171], ["O", 0.5978, 0.0964, 0.5056], ["O", 0.125, 0.0397, 0.7771], ["O", 0.6573, 0.2252, 0.8142], ["Si", 0.3186, 0.0603, 0.6912], ["O", 0.1674, 0.6063, 0.8427], ["Si", 0.3508, 0.7858, 0.8124], ["O", 0.8598, 0.1056, 0.8261], ["O", 0.0107, 0.8712, 0.9474], ["O", 0.4719, 0.2755, 0.8573], ["O", 0.532, 0.8503, 0.5328], ["O", 0.8531, 0.8807, 0.7782], ["Zr", 0.362, 0.8662, 0.9093], ["O", 0.6732, 0.1797, 0.9806], ["O", 0.6314, 0.5524, 0.7191], ["O", 0.2572, 0.165, 0.7204], ["Zr", 0.7485, 0.196, 0.6344], ["Zr", 0.2643, 0.3645, 0.7079], ["O", 0.846, 0.4757, 0.5794], ["Si", 0.5176, 0.3879, 0.5503], ["Zr", 0.7962, 0.1992, 0.7774], ["Zr", 0.5193, 0.3544, 0.7986], ["O", 0.413, 0.4917, 0.8373], ["O", 0.6019, 0.6537, 0.5029], ["O", 0.3298, 0.0163, 0.5241], ["O", 0.4933, 0.358, 0.9527], ["O", 0.2482, 0.3069, 0.6398], ["O", 0.6724, 0.0808, 0.5891], ["O", 0.3097, 0.6058, 0.6104], ["O", 0.9276, 0.9041, 0.6065], ["Zr", 0.9768, 0.9796, 0.8046], ["O", 0.0381, 0.664, 0.5801], ["O", 0.3185, 0.6748, 0.7856], ["Zr", 0.1718, 0.1475, 0.8975], ["O", 0.1025, 0.5844, 0.4972], ["O", 0.6069, 0.8137, 0.6406], ["O", 0.2935, 0.5039, 0.9351], ["O", 0.0115, 0.4479, 0.8208], ["O", 0.0571, 0.4469, 0.6064], ["O", 0.0517, 0.1018, 0.6642], ["O", 0.0278, 0.6189, 0.7617], ["Si", 0.7691, 0.2578, 0.955], ["O", 0.4234, 0.7453, 0.8547], ["O", 0.4248, 0.3475, 0.6805], ["O", 0.3497, 0.886, 0.9751], ["O", 0.3612, 0.1073, 0.645], ["Zr", 0.0862, 0.2504, 0.628], ["O", 0.0331, 0.8225, 0.8256], ["O", 0.8308, 0.6507, 0.8141], ["O", 0.1368, 0.1664, 0.5792], ["O", 0.6347, 0.4555, 0.5529], ["O", 0.807, 0.8948, 0.8642], ["Zr", 0.6716, 0.6969, 0.6808], ["O", 0.6589, 0.8545, 0.7345], ["O", 0.0831, 0.3114, 0.698], ["O", 0.7528, 0.5923, 0.6359], ["O", 0.4312, 0.0193, 0.7156], ["Zr", 0.1812, 0.0189, 0.5494], ["O", 0.8075, 0.6664, 0.726], ["O", 0.8281, 0.4107, 0.7623], ["O", 0.8484, 0.3392, 0.986], ["O", 0.8637, 0.1718, 0.9366], ["O", 0.1161, 0.621, 0.9747], ["Zr", 0.7354, 0.5506, 0.7714], ["Zr", 0.2718, 0.5136, 0.8016], ["Si", 0.0814, 0.3832, 0.8596], ["O", 0.9062, 0.2728, 0.6247], ["O", 0.0917, 0.7297, 0.6623], ["Si", 0.4952, 0.721, 0.5311], ["O", 0.803, 0.8172, 0.6692], ["O", 0.5243, 0.2488, 0.5629], ["O", 0.2623, 0.8783, 0.8352], ["Zr", 0.8108, 0.9438, 0.718], ["Zr", 0.7242, 0.5988, 0.5692], ["O", 0.754, 0.9421, 0.9433], ["Zr", 0.9426, 0.8011, 0.5562], ["Zr", 0.8768, 0.4484, 0.6413], ["O", 0.2687, 0.1114, 0.8461], ["O", 0.4096, 0.8797, 0.7812], ["O", 0.023, 0.0139, 0.8707], ["O", 0.4779, 0.9849, 0.8866], ["O", 0.7433, 0.24, 0.5414], ["O", 0.4492, 0.4064, 0.5073], ["O", 0.6129, 0.6833, 0.7933], ["O", 0.1751, 0.9234, 0.6023], ["O", 0.5877, 0.2534, 0.6438], ["O", 0.5214, 0.8064, 0.9357], ["Zr", 0.6358, 0.8969, 0.8983], ["Zr", 0.0882, 0.8547, 0.8921], ["O", 0.9717, 0.527, 0.6861], ["O", 0.655, 0.7403, 0.8709], ["Zr", 0.7263, 0.8056, 0.8119], ["Si", 0.4406, 0.5676, 0.6104], ["Zr", 0.371, 0.3841, 0.8954], ["O", 0.6034, 0.3278, 0.7429], ["O", 0.1104, 0.1014, 0.4928], ["Zr", 0.0693, 0.1492, 0.7271], ["O", 0.9299, 0.4032, 0.4994], ["O", 0.7545, 0.3584, 0.6702], ["Si", 0.6341, 0.1591, 0.5476], ["Zr", 0.552, 0.9781, 0.7579], ["O", 0.5431, 0.5002, 0.8979], ["O", 0.6262, 0.4772, 0.8153], ["O", 0.1136, 0.1352, 0.9633], ["O", 0.6814, 0.0797, 0.8861], ["Zr", 0.1522, 0.593, 0.9101], ["Zr", 0.589, 0.4042, 0.6884], ["O", 0.7611, 0.7769, 0.5741], ["O", 0.5186, 0.5608, 0.6521], ["O", 0.4571, 0.1005, 0.7947], ["O", 0.9817, 0.8749, 0.7094], ["O", 0.5157, 0.647, 0.5763], ["Zr", 0.7358, 0.9001, 0.6175], ["O", 0.2228, 0.3958, 0.8523], ["O", 0.0594, 0.2502, 0.868], ["O", 0.22, 0.5128, 0.6843], ["O", 0.6556, 0.5274, 0.9683], ["O", 0.8656, 0.8641, 0.4992], ["O", 0.6167, 0.9427, 0.8197], ["O", 0.439, 0.4302, 0.5918], ["O", 0.0557, 0.4536, 0.9027], ["Zr", 0.5481, 0.6177, 0.8482], ["Zr", 0.2947, 0.0244, 0.7969], ["O", 0.9753, 0.257, 0.7654], ["Zr", 0.414, 0.2569, 0.6271], ["Zr", 0.5473, 0.1213, 0.8501], ["Zr", 0.0014, 0.6503, 0.8278], ["O", 0.369, 0.6972, 0.515], ["O", 0.9172, 0.0693, 0.7447], ["Zr", 0.8491, 0.0439, 0.8905], ["Zr", 0.1535, 0.586, 0.6349], ["Si", 0.6032, 0.4359, 0.9366], ["O", 0.2277, 0.7559, 0.909], ["O", 0.6996, 0.0782, 0.7462], ["O", 0.2212, 0.9641, 0.6899], ["O", 0.7757, 0.0484, 0.6623], ["O", 0.3811, 0.4, 0.7622], ["O", 0.1717, 0.4191, 0.7617], ["Zr", 0.0027, 0.4233, 0.7504], ["O", 0.2893, 0.2528, 0.9182], ["Zr", 0.9885, 0.5241, 0.547]]}, "structure_after_r2scan": {"lattice_angstrom": [[11.81, 0.0, 0.0], [0.0, 11.81, 0.0], [0.0, 0.0, 31.384]], "sites_fractional": [["In", 0.9886, 0.9826, 0.4694], ["In", 0.2343, 0.1881, 0.4687], ["In", 0.0065, 0.4944, 0.4488], ["In", 0.2201, 0.6984, 0.4732], ["In", 0.4599, 0.9973, 0.49], ["In", 0.7949, 0.2944, 0.4789], ["In", 0.5075, 0.5264, 0.465], ["In", 0.7522, 0.7554, 0.4715], ["P", 0.1419, 0.3537, 0.4214], ["P", 0.3859, 0.1089, 0.4228], ["P", 0.1291, 0.862, 0.4266], ["P", 0.3668, 0.6249, 0.418], ["P", 0.6392, 0.3831, 0.428], ["P", 0.8675, 0.1301, 0.4284], ["P", 0.6124, 0.8794, 0.43], ["P", 0.8686, 0.6313, 0.4182], ["In", 0.995, 0.2419, 0.3773], ["In", 0.2483, 0.993, 0.377], ["In", 0.0024, 0.7535, 0.3751], ["In", 0.2489, 0.4933, 0.374], ["In", 0.5067, 0.2539, 0.3797], ["In", 0.741, 0.9986, 0.3809], ["In", 0.5039, 0.7566, 0.3775], ["In", 0.7483, 0.4994, 0.3743], ["P", 0.125, 0.125, 0.3293], ["P", 0.375, 0.375, 0.3293], ["P", 0.125, 0.625, 0.3293], ["P", 0.375, 0.875, 0.3293], ["P", 0.625, 0.125, 0.3293], ["P", 0.875, 0.375, 0.3293], ["P", 0.625, 0.625, 0.3293], ["P", 0.875, 0.875, 0.3293], ["In", 0.0, 0.0, 0.2822], ["In", 0.25, 0.25, 0.2822], ["In", 0.0, 0.5, 0.2822], ["In", 0.25, 0.75, 0.2822], ["In", 0.5, 0.0, 0.2822], ["In", 0.75, 0.25, 0.2822], ["In", 0.5, 0.5, 0.2822], ["In", 0.75, 0.75, 0.2822], ["P", 0.125, 0.375, 0.2352], ["P", 0.375, 0.125, 0.2352], ["P", 0.125, 0.875, 0.2352], ["P", 0.375, 0.625, 0.2352], ["P", 0.625, 0.375, 0.2352], ["P", 0.875, 0.125, 0.2352], ["P", 0.625, 0.875, 0.2352], ["P", 0.875, 0.625, 0.2352], ["In", 0.0, 0.25, 0.1882], ["In", 0.25, 0.0, 0.1882], ["In", 0.0, 0.75, 0.1882], ["In", 0.25, 0.5, 0.1882], ["In", 0.5, 0.25, 0.1882], ["In", 0.75, 0.0, 0.1882], ["In", 0.5, 0.75, 0.1882], ["In", 0.75, 0.5, 0.1882], ["P", 0.125, 0.125, 0.1411], ["P", 0.375, 0.375, 0.1411], ["P", 0.125, 0.625, 0.1411], ["P", 0.375, 0.875, 0.1411], ["P", 0.625, 0.125, 0.1411], ["P", 0.875, 0.375, 0.1411], ["P", 0.625, 0.625, 0.1411], ["P", 0.875, 0.875, 0.1411], ["In", 0.0015, 0.9971, 0.0956], ["In", 0.2487, 0.2521, 0.0917], ["In", 0.0004, 0.503, 0.0928], ["In", 0.2485, 0.7536, 0.093], ["In", 0.4888, 0.01, 0.0933], ["In", 0.7546, 0.2445, 0.0964], ["In", 0.4925, 0.5082, 0.0958], ["In", 0.7459, 0.755, 0.0939], ["P", 0.1204, 0.376, 0.0426], ["P", 0.3615, 0.1246, 0.0398], ["P", 0.1236, 0.882, 0.0466], ["P", 0.3775, 0.6334, 0.0438], ["P", 0.6212, 0.3743, 0.0577], ["P", 0.8802, 0.1215, 0.0488], ["P", 0.6182, 0.8852, 0.0473], ["P", 0.8811, 0.642, 0.0456], ["In", 0.9936, 0.2433, 0.9966], ["In", 0.2082, 0.0099, 0.9885], ["In", 0.0077, 0.7632, 0.9949], ["In", 0.234, 0.5222, 0.001], ["In", 0.5056, 0.2554, 0.0068], ["In", 0.7347, 0.0232, 0.0036], ["In", 0.4725, 0.791, 0.0], ["In", 0.7587, 0.4924, 0.0158], ["O", 0.6854, 0.3535, 0.9274], ["Zr", 0.9553, 0.7177, 0.7117], ["O", 0.0598, 0.912, 0.5293], ["Zr", 0.0676, 0.9348, 0.653], ["O", 0.8391, 0.6536, 0.5252], ["O", 0.002, 0.6988, 0.8922], ["O", 0.2139, 0.987, 0.9175], ["O", 0.5869, 0.0995, 0.5102], ["O", 0.1139, 0.0519, 0.7776], ["O", 0.6426, 0.2399, 0.813], ["Si", 0.2992, 0.0784, 0.6952], ["O", 0.1564, 0.6147, 0.8437], ["Si", 0.3384, 0.7921, 0.815], ["O", 0.8513, 0.109, 0.8289], ["O", 0.001, 0.8813, 0.9467], ["O", 0.4659, 0.2876, 0.8609], ["O", 0.4831, 0.8626, 0.5306], ["O", 0.8348, 0.8949, 0.7796], ["Zr", 0.3527, 0.8751, 0.9106], ["O", 0.6637, 0.1855, 0.9822], ["O", 0.6073, 0.5906, 0.716], ["O", 0.2372, 0.1888, 0.7205], ["Zr", 0.7322, 0.2179, 0.6392], ["Zr", 0.2492, 0.3789, 0.7087], ["O", 0.827, 0.4977, 0.5783], ["Si", 0.5038, 0.3992, 0.5509], ["Zr", 0.7887, 0.1984, 0.7818], ["Zr", 0.5111, 0.3724, 0.8018], ["O", 0.4054, 0.4997, 0.8393], ["O", 0.5874, 0.6679, 0.5057], ["O", 0.3104, 0.073, 0.5213], ["O", 0.4777, 0.3678, 0.9563], ["O", 0.233, 0.3136, 0.6408], ["O", 0.6708, 0.1049, 0.5912], ["O", 0.2855, 0.6179, 0.6088], ["O", 0.9199, 0.9256, 0.606], ["Zr", 0.9688, 0.9849, 0.8048], ["O", 0.0173, 0.6782, 0.5792], ["O", 0.3082, 0.6822, 0.7874], ["Zr", 0.1627, 0.155, 0.8967], ["O", 0.0899, 0.5912, 0.4973], ["O", 0.5983, 0.8447, 0.6385], ["O", 0.2817, 0.5122, 0.936], ["O", 0.0002, 0.4573, 0.8215], ["O", 0.0392, 0.4614, 0.6048], ["O", 0.0298, 0.1226, 0.6655], ["O", 0.0171, 0.6316, 0.7615], ["Si", 0.7574, 0.2667, 0.957], ["O", 0.4115, 0.7545, 0.8575], ["O", 0.4096, 0.3627, 0.6826], ["O", 0.3404, 0.8916, 0.9761], ["O", 0.3587, 0.1195, 0.6511], ["Zr", 0.0656, 0.2721, 0.6291], ["O", 0.0189, 0.8279, 0.8255], ["O", 0.8194, 0.6547, 0.8141], ["O", 0.1063, 0.1837, 0.5799], ["O", 0.6159, 0.4737, 0.5556], ["O", 0.8001, 0.8991, 0.8673], ["Zr", 0.6592, 0.7319, 0.6813], ["O", 0.6382, 0.8703, 0.7283], ["O", 0.0649, 0.3298, 0.6989], ["O", 0.7322, 0.6163, 0.6346], ["O", 0.3941, 0.0326, 0.7276], ["Zr", 0.1619, 0.0416, 0.5513], ["O", 0.7927, 0.6899, 0.7271], ["O", 0.8259, 0.4513, 0.7565], ["O", 0.838, 0.346, 0.9882], ["O", 0.8523, 0.1831, 0.9372], ["O", 0.1065, 0.6273, 0.9755], ["Zr", 0.7061, 0.5614, 0.7682], ["Zr", 0.2633, 0.5211, 0.8032], ["Si", 0.0701, 0.392, 0.8601], ["O", 0.8857, 0.297, 0.628], ["O", 0.0762, 0.7518, 0.6615], ["Si", 0.4735, 0.7284, 0.5306], ["O", 0.7958, 0.8394, 0.6681], ["O", 0.5163, 0.2622, 0.5654], ["O", 0.2473, 0.885, 0.8358], ["Zr", 0.7973, 0.9581, 0.719], ["Zr", 0.7042, 0.6205, 0.5687], ["O", 0.7446, 0.9539, 0.9442], ["Zr", 0.9301, 0.8179, 0.5555], ["Zr", 0.855, 0.4752, 0.6403], ["O", 0.2588, 0.1192, 0.8455], ["O", 0.401, 0.8843, 0.7846], ["O", 0.0142, 0.0199, 0.8712], ["O", 0.4697, 0.9961, 0.8886], ["O", 0.7293, 0.2587, 0.5376], ["O", 0.4423, 0.4073, 0.5059], ["O", 0.6007, 0.6983, 0.7965], ["O", 0.1672, 0.9487, 0.6045], ["O", 0.5707, 0.2701, 0.6478], ["O", 0.5119, 0.8166, 0.9362], ["Zr", 0.6266, 0.9068, 0.8992], ["Zr", 0.0794, 0.8601, 0.8913], ["O", 0.9621, 0.5543, 0.6813], ["O", 0.6486, 0.7453, 0.875], ["Zr", 0.7261, 0.8055, 0.817], ["Si", 0.4159, 0.5788, 0.6084], ["Zr", 0.3602, 0.3929, 0.8974], ["O", 0.6021, 0.3901, 0.7467], ["O", 0.093, 0.1152, 0.4934], ["Zr", 0.0529, 0.1643, 0.7279], ["O", 0.9187, 0.4145, 0.4992], ["O", 0.7309, 0.3893, 0.6692], ["Si", 0.6257, 0.1756, 0.5485], ["Zr", 0.5403, 0.9817, 0.7623], ["O", 0.5277, 0.5117, 0.9022], ["O", 0.6203, 0.4933, 0.8208], ["O", 0.1016, 0.1403, 0.9624], ["O", 0.6763, 0.0869, 0.8855], ["Zr", 0.1411, 0.6009, 0.9111], ["Zr", 0.5677, 0.4366, 0.6872], ["O", 0.7506, 0.8016, 0.5732], ["O", 0.4898, 0.5687, 0.6508], ["O", 0.4508, 0.106, 0.7991], ["O", 0.9691, 0.8913, 0.7117], ["O", 0.4949, 0.6642, 0.5777], ["Zr", 0.7298, 0.927, 0.6166], ["O", 0.2119, 0.4052, 0.8534], ["O", 0.049, 0.2585, 0.8677], ["O", 0.202, 0.5249, 0.6831], ["O", 0.6376, 0.5386, 0.9732], ["O", 0.8638, 0.8737, 0.4969], ["O", 0.6088, 0.9425, 0.8212], ["O", 0.4165, 0.4415, 0.5897], ["O", 0.0434, 0.4618, 0.9034], ["Zr", 0.5394, 0.6281, 0.8522], ["Zr", 0.286, 0.0304, 0.7962], ["O", 0.9523, 0.2729, 0.765], ["Zr", 0.4006, 0.2694, 0.6293], ["Zr", 0.5374, 0.134, 0.8531], ["Zr", 0.9887, 0.6517, 0.8279], ["O", 0.3552, 0.6792, 0.5139], ["O", 0.9049, 0.0799, 0.7473], ["Zr", 0.8435, 0.0476, 0.8942], ["Zr", 0.1301, 0.6021, 0.6351], ["Si", 0.5871, 0.447, 0.941], ["O", 0.2174, 0.7634, 0.9104], ["O", 0.6859, 0.085, 0.75], ["O", 0.1972, 0.9876, 0.6917], ["O", 0.7638, 0.0694, 0.6659], ["O", 0.3705, 0.4078, 0.7649], ["O", 0.1616, 0.4327, 0.7627], ["Zr", 0.9916, 0.4401, 0.7492], ["O", 0.2782, 0.2605, 0.9191], ["Zr", 0.971, 0.5368, 0.545]]}, "definitions": "The barrier for holes is the channel's valence edge less the insulator's, and that for electrons is the insulator's conduction edge less the channel's. By our own rule, the glass's valence edge passes over one filled level for every 20 anions, which in oxides usually puts it 0.2 to 0.7 eV under the highest, and with nitrogen can put it further. Its conduction edge passes over up to as many empty levels that are spread over fewer than ten atoms.", "run_times": ["r²SCAN and HSE06 on the channel's crystal in our DFT code (8 atoms): 28 s on 16 vCPUs (AMD EPYC).", "melt, quench and vibrations of the glass with PET-MAD, 6 runs (105 atoms): 1,976 to 2,163 s each on 4 vCPUs (AMD EPYC).", "r²SCAN relaxation of the glass in our DFT code, 6 runs (105 atoms): 172 to 545 s each on 16 vCPUs (AMD EPYC, Intel Xeon).", "levels of the glass in our DFT code, once with HSE06 and twice with dielectric-dependent PBE0, 6 runs (105 atoms): 219 to 463 s each on 16 vCPUs (AMD EPYC, Intel Xeon).", "melt and quench of the insulator on the channel with PET-MAD, 10 runs (235 atoms): 772 to 1,192 s each on 16 vCPUs (AMD EPYC, Intel Xeon).", "r²SCAN relaxation of the stack in our DFT code, 10 runs (235 atoms): 245 to 734 s each on 16 vCPUs (AMD EPYC, Intel Xeon)."]}